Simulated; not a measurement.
{"formula": "CsNaIn2I4", "space_group": "P2/m", "property": "relaxed structure and formation energy", "method": {"name": "r²SCAN+rVV10", "program": "our DFT code"}, "notes": ["A learned potential took the relaxation's first steps, and DFT finished it. No distortion of lower symmetry was looked for, except any that an order of spins or orbitals brings, so the crystal may be unstable against one.", "The values with spin–orbit coupling rest on a further run, with no atom moved. All the others leave it out. In our tests on six compounds, our DFT code and VASP differed by 0.01 eV per atom on average in the coupling's effect on the formation energy.", "The hull is built from a list of measured and predicted phases of these elements, in the same method. Most of those were relaxed by a learned potential and then loosely by DFT, which in a few left the potential's cell as it was.", "A label such as In1 counts that element's sites, in the structure's order.", "The formation energy is relative to bcc Cs, bcc Na, fcc In and solid I₂.", "Our list of phases has no other structure of this formula, so none was compared.", "The gap of a halide in r²SCAN+rVV10 is typically 25 to 35% too narrow, by our tests."], "structure": {"cell": {"a": 8.567, "b": 4.92, "c": 8.715, "beta": 108.9}, "sites": [["Cs", "1a", 0, 0, 0], ["Na", "1f", 0, 0.5, 0.5], ["In", "1e", 0.5, 0.5, 0], ["In", "1g", 0.5, 0, 0.5], ["I", "2m", 0.2453, 0, 0.7274], ["I", "2n", 0.2579, 0.5, 0.2794]], "relaxed_in": "r²SCAN+rVV10", "before_relaxation": {"source": "a calculated one from the Alexandria database", "space_group": "P2/m", "cell": {"a": 8.733, "b": 5.068, "c": 8.817, "beta": 109.4}, "sites": [["Cs", "1a", 0, 0, 0], ["Na", "1f", 0, 0.5, 0.5], ["In", "1e", 0.5, 0.5, 0], ["In", "1g", 0.5, 0, 0.5], ["I", "2m", 0.2494, 0, 0.7321], ["I", "2n", 0.2561, 0.5, 0.2809]]}}, "values": {"formation_energy_eV_per_atom": -0.983, "energy_above_hull_meV_per_atom": 96, "cohesive_energy_eV_per_atom": 2.61, "band_gap_eV": 2.09, "gap_is_direct": false, "least_direct_gap_eV": 2.15, "density_g_per_cm3": 4.27, "volume_Å3_per_atom": 43.44, "magnetic_order": "none", "formation_energy_with_spin_orbit_eV_per_atom": -0.968, "band_gap_with_spin_orbit_eV": 2.04, "least_direct_gap_with_spin_orbit_eV": 2.08, "dimensions_of_bonding": 3, "is_polar": false, "nearest_neighbours_Å": {"Na–I": 3.37, "In–I": 3.39, "Cs–I": 3.65}, "neighbours": {"Cs": "6 I (2 at 3.65 and 4 at 3.66 Å) [CsI₆ octahedron, angles 85 to 95°]", "Na": "6 I (2 at 3.37 and 4 at 3.42 Å) [NaI₆ octahedron, angles 86 to 94°]", "In1": "6 I (4 at 3.62 and 2 at 3.67 Å) [InI₆ octahedron, angles 85 to 95°]", "In2": "6 I at 3.39 Å [InI₆ octahedron, angles 87 to 93°]", "I1": "3 In (1 at 3.39 and 2 at 3.62 Å), 2 Na at 3.42 Å and 1 Cs at 3.65 Å", "I2": "1 Na at 3.37 Å, 3 In (2 at 3.39 and 1 at 3.67 Å) and 2 Cs at 3.66 Å"}, "lowest_mixture_of_other_formulas": [{"formula": "InI", "space_group": "Cmcm", "share_of_atoms": 0.5, "formation_energy_eV_per_atom": -0.522, "structure_is_from": "the Materials Project"}, {"formula": "CsI", "space_group": "Pm-3m", "share_of_atoms": 0.25, "formation_energy_eV_per_atom": -1.802, "structure_is_from": "the Materials Project"}, {"formula": "NaI", "space_group": "Fm-3m", "share_of_atoms": 0.25, "formation_energy_eV_per_atom": -1.472, "structure_is_from": "the Materials Project"}], "energy_above_that_mixture_meV_per_atom": 96}, "notes_on_the_results": {"notes": ["Through its 6 I, Na shares edges with 2 Na and 6 In, and corners with 6 In. Through its 6 I, In1 shares edges with 2 Na and 6 In, and corners with 6 Na. Through its 6 I, In2 shares edges with 4 Na and 6 In. That count leaves out Cs.", "No moments survive from a start with parallel spins.", "The band gap is indirect, from the zone-boundary point k = (0, 0.5, 0.5) to the zone-boundary point k = (0.5, 0, 0). The least direct gap lies at the zone-boundary point k = (0.5, 0, 0). Here k is in the reciprocal axes of the conventional cell."], "on_the_method": {"known_error": "On compounds with a large volume per atom in our tests, it missed measured formation enthalpies by 0.06 eV per atom and volumes by 1.7% on average. Its competing phases and elements may have used any of our builds. Put on one zero, their energies agreed within 0.13 meV per atom in nine of ten, but about one magnetic run in fifty ended in another state."}}, "run_times": {"relaxation_and_ground_state": ["The learned potential PET-MAD, first guess at the structure, which DFT may not use (8 atoms): 9 s on 4 vCPUs (AMD EPYC).", "Our DFT code, r²SCAN+rVV10 single point, 2 runs (8 atoms): 13 s (16 k-points) and 19 s (32 k-points, spin-polarised) on 4 vCPUs (Intel Xeon).", "Our DFT code, r²SCAN+rVV10 relaxation, 2 runs (8 atoms): 12 s (120 k-points, 3 steps) and 15 s (32 k-points, 5 steps) on 16 vCPUs (Intel Xeon).", "Our DFT code, r²SCAN+rVV10 single point with band energies (8 atoms, 32 k-points, bands at 70 k-points): 14 s on 16 vCPUs (Intel Xeon).", "Our DFT code, r²SCAN+rVV10 single point with band energies (8 atoms, 32 k-points, bands at 31 k-points): 26 s on 4 vCPUs (Intel Xeon).", "Our DFT code, r²SCAN+rVV10+SOC single point with band energies (8 atoms, 16 k-points, bands at 11 k-points): 15 s on 16 vCPUs (Intel Xeon).", "Together these used 19 vCPU-minutes."]}}